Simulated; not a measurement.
{"formula": "LaScB12", "space_group": "P4/mmm", "property": "orbital make-up of the electronic states", "method": {"name": "r²SCAN, with Löwdin's projections of the states", "program": "our DFT code", "known_error": "In our tests on 61 crystals, our DFT code and VASP agreed within 0.05 eV on a centre and 1 point on a share nine times in ten, but another choice of orbitals often changes a share by 10 to 60% of itself, and typically moves a centre by 0.1 eV, or by 0.3 for an early metal's d and 0.7 for a metal's p."}, "notes": ["Our DFT code projects the states on free atoms' orbitals, made orthogonal by Löwdin's method, and our own script averages over energy, so counts and shares are approximate.", "A shell's centre is the mean energy of the middle 80% of its filled states, over all its element's atoms, and its marks are the means around their 10% and 90% points. Its count includes its share of the bonds, so a formally empty shell has one too.", "Energies are from the Fermi level, and states are counted down to −12 eV, or −17 for La 5d, Sc 3d and B 2p. A shell may have gaps between its marks, so its centre is a mean and needn't be a level. Weight in a distant band can pull a mark far out, and the centre too.", "Densities of states are of both spins, and are converged to about 5%, except beside narrow peaks and in dips. Those at the Fermi level are averaged over about 0.1 eV, so beside a steep edge they take in its tail.", "The rest of the states lies in shells that aren't named, such as most elements' outer s, or in no orbital, as between the atoms. Most metals' empty p shells aren't projected on, so their neighbours' counts and shares take in part of that weight.", "The d shells of La and Sc are wide enough to take in part of the neighbours' states, so their weight in the filled states and at the Fermi level can be too high.", "The f shell of La is empty in the free atom, so its count is mixed in from other states, and its weight in the filled states and at the Fermi level depends much on the projection."], "values": {"filled_shells": {"La 5d": {"electrons_per_atom": 1.6, "centre_eV": -5.05, "lower_mark_eV": -10.3, "upper_mark_eV": -0.7}, "La 4f": {"electrons_per_atom": 0.3, "centre_eV": -2.82, "lower_mark_eV": -6.8, "upper_mark_eV": -0.2}, "Sc 3d": {"electrons_per_atom": 1.5, "centre_eV": -2.71, "lower_mark_eV": -7.9, "upper_mark_eV": -0.2}, "B 2p": {"electrons_per_atom": 2.5, "centre_eV": -5.89, "lower_mark_eV": -12.0, "upper_mark_eV": -2.7}}, "states_at_the_fermi_level_per_eV_per_atom": 0.14, "mean_states_per_eV_per_atom_in_ranges_from_the_fermi_level": {"−1.5 to 0 eV": 0.085, "−0.3 to 0 eV": 0.13, "0 to 0.3 eV": 0.16, "0 to 1.5 eV": 0.51}, "shares_at_the_fermi_level_percent": {"Sc 3d": 44, "B 2p": 33, "La 5d": 14, "La 4f": 6, "the rest": 3}, "states_at_the_fermi_level_per_eV_per_atom_of_its_element": {"La 5d": 0.28, "La 4f": 0.12, "Sc 3d": 0.88, "B 2p": 0.055}}, "structure": {"cell": {"a": 4.111, "c": 8.204}, "sites": [["La", "1a", 0, 0, 0], ["Sc", "1b", 0, 0, 0.5], ["B", "2h", 0.5, 0.5, 0.1016], ["B", "2h", 0.5, 0.5, 0.402], ["B", "8t", 0.1994, 0.5, 0.2539]], "relaxed_in": "r²SCAN", "starting_structure": "a calculated one from the Alexandria database"}, "ground_state": {"method": "r²SCAN", "program": "our DFT code", "energy_above_hull_meV_per_atom": 79, "magnetic_order": "none"}, "notes_on_the_results": {"notes": ["Within 1.5 eV of the Fermi level the density of states, per eV and atom and averaged over about 0.1 eV, is highest (1.25) at +1.20 eV. It stays above half of that from +0.93 to +1.43 eV. Within 1.5 eV of the Fermi level it is lowest (0.051) at −1.35 eV."]}, "run_times": {"this_property": ["Our DFT code, r²SCAN single point with density of states (14 atoms, 405 k-points, 2,048-point k-mesh for the density of states): 14 s on 16 vCPUs (Intel Xeon)."]}}